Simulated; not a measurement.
{"formula": "BaAsS2", "space_group": "P2_1/c", "property": "refractive index and optical absorption", "method": {"name": "r²SCAN+rVV10 by independent particles, moved to HSE06's gap, without excitons, local fields, phonons or spin–orbit coupling", "program": "dft", "known_error": "In our tests on 54 crystals with direct gaps over 1.2 eV, it missed the refractive index measured below the gap by 3% on average, while Abbe numbers were about a quarter too high, and absorption near the edge was often only half the measured."}, "notes": ["Local fields, which are strong in a molecule or a molecular ion, would lower the index most along its bonds, and can halve the birefringence.", "The onsets share the error of HSE06's gap. In our tests on 150 semiconductors to which it gave 1 to 4 eV, HSE06 missed the measured gap by 0.3 eV on average, and was up to about 1 eV too narrow in ionic ones.", "Coordinates of k are in the reciprocal axes of the conventional cell.", "The remaining notes are on the crystal's structure and ground state.", "The gap in r²SCAN+rVV10 is typically 20 to 30% too narrow, by our tests."], "caution": "Some of these results are doubtful; see the notes after them.", "structure": {"cell": {"a": 5.675, "b": 8.088, "c": 9.677, "beta": 95.41}, "sites": [["Ba", "4e", 0.1176, 0.0357, 0.2684], ["As", "4e", 0.4768, 0.1534, 0.9713], ["S", "4e", 0.135, 0.724, 0.5059], ["S", "4e", 0.3893, 0.1255, 0.742]], "relaxed_in": "r²SCAN+rVV10", "starting_structure": "a calculated one from the Alexandria database"}, "values": {"refractive_index_at_long_wavelengths": 2.5, "electronic_permittivity": 6.25, "refractive_index_at_589_nm": 2.9, "refractive_index_at_589_nm_by_polarisation": {"at 9° from c": 2.78, "nearly perpendicular to the bc plane": 2.96, "along b": 2.96}, "birefringence_at_long_wavelengths": 0.155, "birefringence_at_589_nm": 0.186, "abbe_number": null, "onset_of_direct_absorption_at_1_per_μm_eV": 2.09, "onset_above_band_gap_eV": 0.1, "onset_of_direct_absorption_at_10_per_μm_eV": 2.61, "direct_absorption_at_589_nm_per_μm": 1.3, "efficiency_of_an_ideal_solar_cell_0.5_μm_thick_by_direct_absorption_percent": 19.4}, "ground_state": {"method": "r²SCAN+rVV10", "program": "dft", "energy_above_hull_meV_per_atom": 27, "magnetic_order": "none"}, "notes_on_the_results": {"notes": ["Every transition is moved up by 0.49 eV, which makes the least direct gap 2.08 eV, as in HSE06. The band gap in HSE06 is 2.00 eV, and without phonons nothing is absorbed between the two.", "The transition across r²SCAN+rVV10's least direct gap, at the zone-boundary point k = (0.5, 0, 0), is weak: its Kane energy 2|p|²/m is 0.67 eV, as a mean over polarisations. That is summed over the 2 transitions within about 0.03 eV of the lowest. The first transition at that point whose mean Kane energy is 1 eV or more lies 0.85 eV higher.", "Some polarisation reaches 1 per μm at 2.08 eV, and at 2.29 eV all of them do, a spread of 0.21 eV. The first polarisation lies at 20° from a and the last along c, 63° apart.", "Up to 9 eV, the mean ε₂, smoothed, has peaks of 3.1 at 2.8 eV and 8.7 at 7.0 eV.", "Light of 589 nm lies above the direct gap, so the index there is the real part of a complex one, which we haven't tested and which can change fast with the wavelength. The mean index rises by 0.2457 from 656 to 486 nm, for an Abbe number of 7.7, which doesn't count, since the crystal absorbs at or near those wavelengths.", "Sunlight (AM1.5G) offers 14.6 mA/cm² above the band gap of 2.00 eV, of which a film 500 nm thick on a mirror, with no reflection at its front, absorbs 12.4 by direct transitions. With only the radiative loss of a perfect absorber with that gap, a film's efficiency would be 19.4%."]}, "run_times": {"this_property": ["HSE06 single point with band energies (16 atoms, 24 k-points, bands at 6 k-points): 40 s on 16 vCPUs (AMD EPYC).", "r²SCAN+rVV10 single point with independent-particle optics, 2 runs (16 atoms, 40 k-points): 36 s (1 k-point for the optics, 50 empty bands) and 17 min (99 empty bands) on 4 vCPUs (AMD EPYC).", "Together these used 82 vCPU-minutes."]}}